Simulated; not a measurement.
{"series": "Core levels of the products of the adsorption of SiMe3Cl on α-Al₂O₃(1-102)", "what_changes": "how the surface is ended", "about": "These values are gathered from the members' own records, and the series may have further members that aren't given here. A pair of members is compared in the methods that have both. The methods disagree on it if two put it in opposite orders, each by more than any stated margin, and it's otherwise too close to tell if one is within that margin. Signs are counted likewise. A percentage is null where the mean size is within the margin. Agreement between methods doesn't show that they're right.", "quantities": [{"quantity": "Si 2p3/2 binding energy from the clean face's vacuum level, in eV", "methods_and_checks": ["Plane-wave PAW DFT in VASP 6.6.1, as the difference of total energies with and without a core hole, corrected on a surface for the hole's periodic images. Each functional takes the same structure, which r²SCAN+rVV10 in our DFT code relaxed, mostly from a learned potential's proposal. Each element's binding energies are tied to one measured line, so the functionals' agreement on their size shows little, and it's their changes between members that test them. The runs have a frozen core, and on our test molecules r²SCAN's 2p shifts of Al, Si, P and S were on average 6 to 7% larger than all-electron PySCF's, by up to 0.6 eV, and some metals' were off by as large a share or more. A small shift whose initial- and final-state parts nearly cancel can be off by a larger one. A member with unlike atoms of an element gives the sort that its note names. Unless the quantity names an element, that atom can be of another element from one member to the next, as the one that binds comes first. Outside metals each face has its own zero, its vacuum level, so a change of binding energy between faces includes that of their potentials, and spectra wouldn't show it as it stands. Members can differ in their site and coverage, and their own records have the known errors."], "members": [{"member": "bare α-Al₂O₃(1-102)", "note": "2p3/2 of Si in C3H9Si, bonded to 3 C, and to O of the surface; its sort is unchecked against measurements", "r²SCAN": 106.45, "HSE06": 106.44, "PBEsol": 106.39}, {"member": "hydroxylated α-Al₂O₃(1-102), with 4.1 terminal OH and 4.1 bridging OH per nm²", "note": "2p3/2 of Si in C3H9Si, bonded to 3 C, and to O of the surface; its sort is unchecked against measurements", "r²SCAN": 106.32, "HSE06": 106.35, "PBEsol": 106.21}], "agreement": {"margin": 0.1, "all methods": {"on_each_member's_sign": {"agree": 2, "disagree": 0}, "on_each_pair's_order": {"agree": 0, "disagree": 0, "too_close_to_tell": 1}}, "HSE06 against r²SCAN": {"on_each_member's_sign": {"agree": 2, "disagree": 0}, "on_each_pair's_order": {"agree": 0, "disagree": 0, "too_close_to_tell": 1}, "mean_difference": 0.01, "mean_absolute_difference_as_percent_of_the_mean_size": 0.0, "mean_absolute_difference_in_changes_between_members_as_percent_of_their_mean_size": 30.8}, "PBEsol against r²SCAN": {"on_each_member's_sign": {"agree": 2, "disagree": 0}, "on_each_pair's_order": {"agree": 1, "disagree": 0}, "mean_difference": -0.085, "mean_absolute_difference_as_percent_of_the_mean_size": 0.1, "mean_absolute_difference_in_changes_between_members_as_percent_of_their_mean_size": 38.5}}}, {"quantity": "shift from free SiMe3Cl's Si bonded to 3 C and Cl, in eV", "methods_and_checks": ["Plane-wave PAW DFT in VASP 6.6.1, as the difference of total energies with and without a core hole, corrected on a surface for the hole's periodic images. Each functional takes the same structure, which r²SCAN+rVV10 in our DFT code relaxed, mostly from a learned potential's proposal. Each element's binding energies are tied to one measured line, so the functionals' agreement on their size shows little, and it's their changes between members that test them. The runs have a frozen core, and on our test molecules r²SCAN's 2p shifts of Al, Si, P and S were on average 6 to 7% larger than all-electron PySCF's, by up to 0.6 eV, and some metals' were off by as large a share or more. A small shift whose initial- and final-state parts nearly cancel can be off by a larger one. A member with unlike atoms of an element gives the sort that its note names. Unless the quantity names an element, that atom can be of another element from one member to the next, as the one that binds comes first. Outside metals each face has its own zero, its vacuum level, so a change of binding energy between faces includes that of their potentials, and spectra wouldn't show it as it stands. Members can differ in their site and coverage, and their own records have the known errors."], "members": [{"member": "bare α-Al₂O₃(1-102)", "note": "2p3/2 of Si in C3H9Si, bonded to 3 C, and to O of the surface; counted from free SiMe3Cl's Si bonded to 3 C and Cl; its sort is unchecked against measurements", "r²SCAN": -0.47, "HSE06": -0.51, "PBEsol": -0.51}, {"member": "hydroxylated α-Al₂O₃(1-102), with 4.1 terminal OH and 4.1 bridging OH per nm²", "note": "2p3/2 of Si in C3H9Si, bonded to 3 C, and to O of the surface; counted from free SiMe3Cl's Si bonded to 3 C and Cl; its sort is unchecked against measurements", "r²SCAN": -0.6, "HSE06": -0.6, "PBEsol": -0.68}], "agreement": {"margin": 0.1, "all methods": {"on_each_member's_sign": {"agree": 2, "disagree": 0}, "on_each_pair's_order": {"agree": 0, "disagree": 0, "too_close_to_tell": 1}}, "HSE06 against r²SCAN": {"on_each_member's_sign": {"agree": 2, "disagree": 0}, "on_each_pair's_order": {"agree": 0, "disagree": 0, "too_close_to_tell": 1}, "mean_difference": -0.02, "mean_absolute_difference_as_percent_of_the_mean_size": 3.7, "mean_absolute_difference_in_changes_between_members_as_percent_of_their_mean_size": 30.8}, "PBEsol against r²SCAN": {"on_each_member's_sign": {"agree": 2, "disagree": 0}, "on_each_pair's_order": {"agree": 1, "disagree": 0}, "mean_difference": -0.06, "mean_absolute_difference_as_percent_of_the_mean_size": 11.2, "mean_absolute_difference_in_changes_between_members_as_percent_of_their_mean_size": 30.8}}}, {"quantity": "Cl 2p3/2 binding energy from the clean face's vacuum level, in eV", "methods_and_checks": ["Plane-wave PAW DFT in VASP 6.6.1, as the difference of total energies with and without a core hole, corrected on a surface for the hole's periodic images. Each functional takes the same structure, which r²SCAN+rVV10 in our DFT code relaxed, mostly from a learned potential's proposal. Each element's binding energies are tied to one measured line, so the functionals' agreement on their size shows little, and it's their changes between members that test them. The runs have a frozen core, and on our test molecules r²SCAN's 2p shifts of Al, Si, P and S were on average 6 to 7% larger than all-electron PySCF's, by up to 0.6 eV, and some metals' were off by as large a share or more. A small shift whose initial- and final-state parts nearly cancel can be off by a larger one. A member with unlike atoms of an element gives the sort that its note names. Unless the quantity names an element, that atom can be of another element from one member to the next, as the one that binds comes first. Outside metals each face has its own zero, its vacuum level, so a change of binding energy between faces includes that of their potentials, and spectra wouldn't show it as it stands. Members can differ in their site and coverage, and their own records have the known errors."], "members": [{"member": "bare α-Al₂O₃(1-102)", "note": "2p3/2 of Cl, bonded to Al of the surface; its sort is unchecked against measurements", "r²SCAN": 203.02, "HSE06": 202.97, "PBEsol": 203.1}, {"member": "hydroxylated α-Al₂O₃(1-102), with 4.1 terminal OH and 4.1 bridging OH per nm²", "note": "2p3/2 of Cl, bonded to Al of the surface; its sort is unchecked against measurements", "r²SCAN": 203.63, "HSE06": 203.59, "PBEsol": 203.65}], "agreement": {"margin": 0.1, "all methods": {"on_each_member's_sign": {"agree": 2, "disagree": 0}, "on_each_pair's_order": {"agree": 1, "disagree": 0}}, "HSE06 against r²SCAN": {"on_each_member's_sign": {"agree": 2, "disagree": 0}, "on_each_pair's_order": {"agree": 1, "disagree": 0}, "mean_difference": -0.045, "mean_absolute_difference_as_percent_of_the_mean_size": 0.0, "mean_absolute_difference_in_changes_between_members_as_percent_of_their_mean_size": 1.6}, "PBEsol against r²SCAN": {"on_each_member's_sign": {"agree": 2, "disagree": 0}, "on_each_pair's_order": {"agree": 1, "disagree": 0}, "mean_difference": 0.05, "mean_absolute_difference_as_percent_of_the_mean_size": 0.0, "mean_absolute_difference_in_changes_between_members_as_percent_of_their_mean_size": 9.8}}}, {"quantity": "shift from free SiMe3Cl's Cl bonded to Si, in eV", "methods_and_checks": ["Plane-wave PAW DFT in VASP 6.6.1, as the difference of total energies with and without a core hole, corrected on a surface for the hole's periodic images. Each functional takes the same structure, which r²SCAN+rVV10 in our DFT code relaxed, mostly from a learned potential's proposal. Each element's binding energies are tied to one measured line, so the functionals' agreement on their size shows little, and it's their changes between members that test them. The runs have a frozen core, and on our test molecules r²SCAN's 2p shifts of Al, Si, P and S were on average 6 to 7% larger than all-electron PySCF's, by up to 0.6 eV, and some metals' were off by as large a share or more. A small shift whose initial- and final-state parts nearly cancel can be off by a larger one. A member with unlike atoms of an element gives the sort that its note names. Unless the quantity names an element, that atom can be of another element from one member to the next, as the one that binds comes first. Outside metals each face has its own zero, its vacuum level, so a change of binding energy between faces includes that of their potentials, and spectra wouldn't show it as it stands. Members can differ in their site and coverage, and their own records have the known errors."], "members": [{"member": "bare α-Al₂O₃(1-102)", "note": "2p3/2 of Cl, bonded to Al of the surface; counted from free SiMe3Cl's Cl bonded to Si; its sort is unchecked against measurements", "r²SCAN": -2.3, "HSE06": -2.33, "PBEsol": -2.22}, {"member": "hydroxylated α-Al₂O₃(1-102), with 4.1 terminal OH and 4.1 bridging OH per nm²", "note": "2p3/2 of Cl, bonded to Al of the surface; counted from free SiMe3Cl's Cl bonded to Si; its sort is unchecked against measurements", "r²SCAN": -1.69, "HSE06": -1.71, "PBEsol": -1.68}], "agreement": {"margin": 0.1, "all methods": {"on_each_member's_sign": {"agree": 2, "disagree": 0}, "on_each_pair's_order": {"agree": 1, "disagree": 0}}, "HSE06 against r²SCAN": {"on_each_member's_sign": {"agree": 2, "disagree": 0}, "on_each_pair's_order": {"agree": 1, "disagree": 0}, "mean_difference": -0.025, "mean_absolute_difference_as_percent_of_the_mean_size": 1.3, "mean_absolute_difference_in_changes_between_members_as_percent_of_their_mean_size": 1.6}, "PBEsol against r²SCAN": {"on_each_member's_sign": {"agree": 2, "disagree": 0}, "on_each_pair's_order": {"agree": 1, "disagree": 0}, "mean_difference": 0.045, "mean_absolute_difference_as_percent_of_the_mean_size": 2.3, "mean_absolute_difference_in_changes_between_members_as_percent_of_their_mean_size": 11.5}}}, {"quantity": "C 1s binding energy from the clean face's vacuum level, in eV", "methods_and_checks": ["Plane-wave PAW DFT in VASP 6.6.1, as the difference of total energies with and without a core hole, corrected on a surface for the hole's periodic images. Each functional takes the same structure, which r²SCAN+rVV10 in our DFT code relaxed, mostly from a learned potential's proposal. Each element's binding energies are tied to one measured line, so the functionals' agreement on their size shows little, and it's their changes between members that test them. The runs have a frozen core, and on our test molecules r²SCAN's 2p shifts of Al, Si, P and S were on average 6 to 7% larger than all-electron PySCF's, by up to 0.6 eV, and some metals' were off by as large a share or more. A small shift whose initial- and final-state parts nearly cancel can be off by a larger one. A member with unlike atoms of an element gives the sort that its note names. Unless the quantity names an element, that atom can be of another element from one member to the next, as the one that binds comes first. Outside metals each face has its own zero, its vacuum level, so a change of binding energy between faces includes that of their potentials, and spectra wouldn't show it as it stands. Members can differ in their site and coverage, and their own records have the known errors."], "members": [{"member": "bare α-Al₂O₃(1-102)", "note": "1s of C in C3H9Si, bonded to 3 H and Si; its sort is unchecked against measurements", "r²SCAN": 289.55, "HSE06": 289.55, "PBEsol": 289.57}, {"member": "hydroxylated α-Al₂O₃(1-102), with 4.1 terminal OH and 4.1 bridging OH per nm²", "note": "1s of C in C3H9Si, bonded to 3 H and Si; its sort is unchecked against measurements", "r²SCAN": 289.47, "HSE06": 289.5, "PBEsol": 289.47}], "agreement": {"margin": 0.1, "all methods": {"on_each_member's_sign": {"agree": 2, "disagree": 0}, "on_each_pair's_order": {"agree": 0, "disagree": 0, "too_close_to_tell": 1}}, "HSE06 against r²SCAN": {"on_each_member's_sign": {"agree": 2, "disagree": 0}, "on_each_pair's_order": {"agree": 0, "disagree": 0, "too_close_to_tell": 1}, "mean_difference": 0.015, "mean_absolute_difference_as_percent_of_the_mean_size": 0.0, "mean_absolute_difference_in_changes_between_members_as_percent_of_their_mean_size": null}, "PBEsol against r²SCAN": {"on_each_member's_sign": {"agree": 2, "disagree": 0}, "on_each_pair's_order": {"agree": 0, "disagree": 0, "too_close_to_tell": 1}, "mean_difference": 0.01, "mean_absolute_difference_as_percent_of_the_mean_size": 0.0, "mean_absolute_difference_in_changes_between_members_as_percent_of_their_mean_size": null}}}, {"quantity": "shift from free SiMe3Cl's C bonded to 3 H and Si, in eV", "methods_and_checks": ["Plane-wave PAW DFT in VASP 6.6.1, as the difference of total energies with and without a core hole, corrected on a surface for the hole's periodic images. Each functional takes the same structure, which r²SCAN+rVV10 in our DFT code relaxed, mostly from a learned potential's proposal. Each element's binding energies are tied to one measured line, so the functionals' agreement on their size shows little, and it's their changes between members that test them. The runs have a frozen core, and on our test molecules r²SCAN's 2p shifts of Al, Si, P and S were on average 6 to 7% larger than all-electron PySCF's, by up to 0.6 eV, and some metals' were off by as large a share or more. A small shift whose initial- and final-state parts nearly cancel can be off by a larger one. A member with unlike atoms of an element gives the sort that its note names. Unless the quantity names an element, that atom can be of another element from one member to the next, as the one that binds comes first. Outside metals each face has its own zero, its vacuum level, so a change of binding energy between faces includes that of their potentials, and spectra wouldn't show it as it stands. Members can differ in their site and coverage, and their own records have the known errors."], "members": [{"member": "bare α-Al₂O₃(1-102)", "note": "1s of C in C3H9Si, bonded to 3 H and Si; counted from free SiMe3Cl's C bonded to 3 H and Si; its sort is unchecked against measurements", "r²SCAN": -0.6, "HSE06": -0.61, "PBEsol": -0.62}, {"member": "hydroxylated α-Al₂O₃(1-102), with 4.1 terminal OH and 4.1 bridging OH per nm²", "note": "1s of C in C3H9Si, bonded to 3 H and Si; counted from free SiMe3Cl's C bonded to 3 H and Si; its sort is unchecked against measurements", "r²SCAN": -0.67, "HSE06": -0.67, "PBEsol": -0.73}], "agreement": {"margin": 0.1, "all methods": {"on_each_member's_sign": {"agree": 2, "disagree": 0}, "on_each_pair's_order": {"agree": 0, "disagree": 0, "too_close_to_tell": 1}}, "HSE06 against r²SCAN": {"on_each_member's_sign": {"agree": 2, "disagree": 0}, "on_each_pair's_order": {"agree": 0, "disagree": 0, "too_close_to_tell": 1}, "mean_difference": -0.005, "mean_absolute_difference_as_percent_of_the_mean_size": 0.8, "mean_absolute_difference_in_changes_between_members_as_percent_of_their_mean_size": null}, "PBEsol against r²SCAN": {"on_each_member's_sign": {"agree": 2, "disagree": 0}, "on_each_pair's_order": {"agree": 0, "disagree": 0, "too_close_to_tell": 1}, "mean_difference": -0.04, "mean_absolute_difference_as_percent_of_the_mean_size": 6.3, "mean_absolute_difference_in_changes_between_members_as_percent_of_their_mean_size": null}}}, {"quantity": "shift from the substrate's own line, of a surface atom that the species has changed, in eV", "methods_and_checks": ["Plane-wave PAW DFT in VASP 6.6.1, as the difference of total energies with and without a core hole, corrected on a surface for the hole's periodic images. Each functional takes the same structure, which r²SCAN+rVV10 in our DFT code relaxed, mostly from a learned potential's proposal. Each element's binding energies are tied to one measured line, so the functionals' agreement on their size shows little, and it's their changes between members that test them. The runs have a frozen core, and on our test molecules r²SCAN's 2p shifts of Al, Si, P and S were on average 6 to 7% larger than all-electron PySCF's, by up to 0.6 eV, and some metals' were off by as large a share or more. A small shift whose initial- and final-state parts nearly cancel can be off by a larger one. A member with unlike atoms of an element gives the sort that its note names. Unless the quantity names an element, that atom can be of another element from one member to the next, as the one that binds comes first. Outside metals each face has its own zero, its vacuum level, so a change of binding energy between faces includes that of their potentials, and spectra wouldn't show it as it stands. Members can differ in their site and coverage, and their own records have the known errors."], "members": [{"member": "bare α-Al₂O₃(1-102)", "note": "2p3/2 of surface Al bonded to 5 O, and to Cl of the species; its sort is unchecked against measurements", "r²SCAN": -0.06, "HSE06": -0.02, "PBEsol": -0.06}, {"member": "hydroxylated α-Al₂O₃(1-102), with 4.1 terminal OH and 4.1 bridging OH per nm²", "note": "2p3/2 of surface Al bonded to 5 O, and to Cl of the species; its sort is unchecked against measurements", "r²SCAN": 0.24, "HSE06": 0.26, "PBEsol": 0.23}], "agreement": {"margin": 0.1, "all methods": {"on_each_member's_sign": {"agree": 1, "disagree": 0, "too_close_to_tell": 1}, "on_each_pair's_order": {"agree": 1, "disagree": 0}}, "HSE06 against r²SCAN": {"on_each_member's_sign": {"agree": 1, "disagree": 0, "too_close_to_tell": 1}, "on_each_pair's_order": {"agree": 1, "disagree": 0}, "mean_difference": 0.03, "mean_absolute_difference_as_percent_of_the_mean_size": 20.0, "mean_absolute_difference_in_changes_between_members_as_percent_of_their_mean_size": 6.7}, "PBEsol against r²SCAN": {"on_each_member's_sign": {"agree": 1, "disagree": 0, "too_close_to_tell": 1}, "on_each_pair's_order": {"agree": 1, "disagree": 0}, "mean_difference": -0.005, "mean_absolute_difference_as_percent_of_the_mean_size": 3.3, "mean_absolute_difference_in_changes_between_members_as_percent_of_their_mean_size": 3.3}}}]}